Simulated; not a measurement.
{"material": "amorphous Zr₇₂Si₂₈ oxide", "family": "amorphous high-κ oxides", "design": {"base": "Zr", "second": "Si", "second_percent": 28, "third": null, "third_percent": 0, "fourth": null, "fourth_percent": 0, "nitrogen": 0}, "nominal_atomic_percent": {"O": 66.67, "Si": 9.33, "Zr": 24.0}, "method": "One cell of this glass, which learned potentials quenched from the melt and DFT then relaxed. One cell's values scatter about the glass's. Springs kept the hot anions from pairing. So fast a quench leaves more disorder than a real glass has, and the composition may really crystallise or unmix. VASP then calculated the cells in r²SCAN+rVV10 at one k-point, without spin. A cell counts as relaxed if no force is over 0.15 eV/Å. A learned potential proposes how the ions follow a strain or a field, and directions in which it slides are pinned. That can leave one cell's modulus a fifth too high. The moduli are Voigt's averages, an upper bound. Neighbours are counted within 1.32 times the cation's usual distance to its three nearest anions, and their means are over the cations. The mean bond length averages each kind of bond's median. The formation energy is from the elements' crystals and molecules, whose runs had their own cutoff and k-meshes, with no correction. The electrons' responses are plain r²SCAN's. The spectrum is of independent electrons on a finer mesh, with the empty bands raised by HSE06's shift. Tauc's line is fitted where α is 30,000 to 200,000 per cm, and no gap is given where it ends well below the cells' lowest transitions. The index is at 633 nm, from ε∞ in a finite field, with that spectrum's dispersion.", "check_against_measurements": {"summary": "Against measurements on dense films and bulk glasses of oxides and oxynitrides, this method's mean error, and its root-mean-square error in a change, were: density 1% low and 5% (45 cases); Young's modulus 18% low and 21% (29 cases); index 1% high and 3% (34 cases); dielectric constant κ 3% low and 37% (76 cases); Tauc gap 13% low and 23% (31 cases, and 1 with no value). Over amorphous materials of all sorts, they were 1% high and 2% for 50 bond lengths, and 1% high and 13% for 53 coordination numbers. No formation energy or thermal conductivity was compared.", "properties": {"density": {"bar": "met", "least_change_taken_as_resolved": "12%"}, "Young's modulus": {"bar": "missed, with an error in a change of 21% (23% among films), against a bar of 11% and 64% for predicting no change", "least_change_taken_as_resolved": "26%"}, "refractive index": {"bar": "missed, with an error in a change of 4.1% among films, against a bar of 3.5% and 19% for predicting no change", "least_change_taken_as_resolved": "7%"}, "dielectric constant κ": {"bar": "missed, with an error in a change of 37% (45% among films), against a bar of 15% and 90% for predicting no change", "least_change_taken_as_resolved": "57%"}, "Tauc gap": {"bar": "missed, with an error in a change of 23%, against a bar of 9% and 39% for predicting no change", "least_change_taken_as_resolved": "26%"}, "mean bond length": {"bar": "missed, with an error in a change of 2.7% among films, against a bar of 2% and 22% for predicting no change", "least_change_taken_as_resolved": "4%"}, "mean coordination number": {"bar": "missed, with an error in a change of 13% (15% among films), against a bar of 10% and 69% for predicting no change", "least_change_taken_as_resolved": "17%"}}}, "known_limit": "In the comparison with measurements, five of nine films with much La or Zr had a calculated κ of 1.6 to 1.8 times the measured one, though two of LaLuO₃ had a third too little. So a rise in κ that comes from adding either may not be real.", "atoms_in_the_cell": {"O": 68, "Si": 10, "Zr": 24}, "density_g_per_cm3": 4.217, "mean_coordination": 5.559, "mean_bond_length_angstrom": 2.02, "formation_energy_ev_per_atom": -3.403, "static_dielectric_constant": 13.47, "refractive_index": 1.922, "tauc_gap_ev": 5.295, "electronic_dielectric_constant": 3.588, "hse06_gap_between_levels_at_gamma_ev": 4.789, "failures": ["It gave no elastic constants. They came out unstable, which this method's noise can cause."], "structure_from_the_learned_potential": {"cubic_cell_side_angstrom": 11.233, "positions_angstrom": {"O": [[0.301, 2.145, 3.706], [9.812, 5.013, 5.828], [4.058, 2.844, 3.098], [3.733, 6.081, 2.782], [6.234, 7.071, 10.455], [7.925, 8.957, 9.686], [5.562, 9.619, 6.447], [1.118, 4.062, 8.505], [9.604, 11.026, 9.142], [7.374, 5.511, 4.552], [0.171, 6.742, 8.425], [5.208, 6.363, 5.463], [4.959, 9.339, 10.065], [3.889, 5.258, 9.422], [8.674, 5.712, 9.81], [3.113, 4.237, 0.83], [3.099, 7.172, 0.078], [8.341, 2.333, 10.074], [4.241, 4.016, 6.643], [6.156, 7.565, 1.668], [8.022, 9.554, 1.522], [1.965, 3.616, 4.905], [9.257, 1.408, 1.171], [5.584, 7.507, 8.014], [0.66, 5.06, 2.639], [8.863, 6.426, 1.383], [6.769, 10.876, 3.689], [5.545, 10.644, 1.198], [6.913, 5.368, 7.783], [2.138, 2.345, 7.042], [0.37, 5.862, 0.072], [3.02, 2.381, 9.313], [4.205, 8.448, 4.314], [3.795, 1.534, 5.357], [1.354, 11.124, 4.402], [7.075, 11.022, 8.279], [6.211, 5.055, 2.241], [5.641, 2.78, 8.576], [9.505, 4.105, 3.247], [2.883, 6.686, 7.201], [8.295, 3.875, 1.043], [8.001, 10.471, 5.961], [1.138, 5.841, 5.348], [6.226, 3.16, 4.661], [10.436, 3.582, 11.105], [1.384, 8.459, 5.622], [4.524, 2.119, 0.518], [7.806, 3.29, 6.736], [6.35, 4.353, 10.526], [2.349, 1.692, 1.741], [3.132, 8.803, 8.516], [2.56, 9.713, 1.767], [7.426, 11.127, 10.821], [2.914, 10.87, 10.458], [1.612, 7.642, 3.191], [6.797, 1.933, 2.561], [10.232, 2.586, 5.777], [10.507, 7.297, 4.362], [3.845, 0.114, 3.311], [10.75, 0.129, 6.739], [0.607, 9.824, 8.455], [7.812, 8.439, 4.289], [9.348, 10.807, 3.826], [8.615, 7.522, 7.026], [5.989, 0.955, 6.215], [9.68, 3.88, 8.229], [0.498, 1.322, 8.917], [4.076, 11.227, 8.143]], "Si": [[9.104, 2.662, 0.196], [8.088, 10.592, 9.457], [7.988, 10.045, 4.387], [3.768, 10.167, 9.311], [1.58, 2.46, 8.556], [10.989, 11.197, 8.324], [6.623, 10.788, 6.758], [3.517, 2.851, 1.574], [0.862, 7.264, 4.582], [9.382, 3.659, 6.646]], "Zr": [[5.381, 6.819, 3.353], [4.221, 1.784, 7.315], [7.545, 7.145, 8.644], [7.463, 3.778, 3.117], [6.13, 4.603, 6.072], [4.511, 3.555, 10.167], [4.461, 7.955, 6.416], [6.547, 9.075, 0.27], [0.002, 4.118, 4.38], [10.711, 0.656, 4.863], [2.355, 1.753, 3.922], [5.485, 1.269, 4.124], [10.798, 5.2, 9.522], [2.375, 4.637, 6.642], [7.67, 0.224, 1.643], [2.239, 6.11, 1.485], [7.142, 5.806, 0.598], [2.624, 9.579, 3.662], [7.532, 3.715, 8.914], [3.636, 0.0, 1.059], [10.222, 5.032, 1.435], [1.302, 8.142, 7.679], [4.243, 7.173, 9.662], [8.767, 6.888, 5.193]]}}, "structure_relaxed_by_dft": {"cubic_cell_side_angstrom": 11.19, "positions_angstrom": {"O": [[0.286, 2.154, 3.683], [9.789, 5.024, 5.809], [4.032, 2.859, 3.115], [3.755, 6.09, 2.732], [6.164, 7.003, 10.359], [7.875, 8.903, 9.669], [5.485, 9.606, 6.341], [1.119, 4.041, 8.509], [9.543, 10.967, 9.084], [7.288, 5.56, 4.52], [0.113, 6.713, 8.378], [5.051, 6.312, 5.443], [4.903, 9.275, 10.024], [3.885, 5.154, 9.372], [8.618, 5.686, 9.791], [3.095, 4.237, 0.824], [3.042, 7.135, 11.175], [8.363, 2.304, 10.029], [4.236, 3.952, 6.648], [6.136, 7.509, 1.617], [7.964, 9.494, 1.533], [1.966, 3.597, 4.925], [9.266, 1.385, 1.186], [5.533, 7.524, 7.907], [0.663, 5.084, 2.666], [8.833, 6.409, 1.411], [6.684, 10.818, 3.67], [5.514, 10.61, 1.176], [6.811, 5.328, 7.798], [2.134, 2.327, 7.041], [0.354, 5.87, 0.087], [3.006, 2.334, 9.318], [4.273, 8.429, 4.219], [3.766, 1.484, 5.344], [1.327, 11.069, 4.358], [7.015, 10.93, 8.233], [6.193, 5.016, 2.199], [5.643, 2.708, 8.566], [9.462, 4.148, 3.278], [2.888, 6.619, 7.362], [8.307, 3.849, 1.041], [7.961, 10.382, 5.909], [1.195, 5.849, 5.375], [6.198, 3.168, 4.644], [10.453, 3.558, 11.074], [1.738, 8.417, 5.62], [4.52, 2.104, 0.571], [7.768, 3.31, 6.693], [6.351, 4.289, 10.504], [2.312, 1.711, 1.743], [3.082, 8.782, 8.472], [2.6, 9.633, 1.723], [7.393, 11.1, 10.776], [2.867, 10.854, 10.399], [1.624, 7.624, 3.177], [6.791, 1.923, 2.559], [10.195, 2.58, 5.754], [10.579, 7.525, 4.621], [3.824, 0.134, 3.27], [10.688, 0.107, 6.68], [0.596, 9.783, 8.406], [7.76, 8.374, 4.214], [9.248, 10.792, 3.742], [8.512, 7.516, 6.966], [5.995, 0.972, 6.184], [9.641, 3.87, 8.198], [0.469, 1.306, 8.883], [4.074, 11.161, 8.1]], "Si": [[9.122, 2.632, 0.199], [8.035, 10.535, 9.415], [7.919, 9.983, 4.324], [3.729, 10.12, 9.273], [1.57, 2.435, 8.559], [10.926, 11.149, 8.272], [6.581, 10.729, 6.702], [3.49, 2.865, 1.591], [0.978, 7.281, 4.621], [9.349, 3.657, 6.615]], "Zr": [[5.426, 6.778, 3.342], [4.219, 1.763, 7.293], [7.457, 7.112, 8.599], [7.438, 3.768, 3.102], [6.079, 4.618, 6.047], [4.517, 3.49, 10.155], [4.348, 7.966, 6.329], [6.484, 9.028, 0.261], [0.03, 4.111, 4.38], [10.641, 0.642, 4.805], [2.33, 1.753, 3.923], [5.458, 1.278, 4.112], [10.743, 5.186, 9.503], [2.383, 4.608, 6.693], [7.655, 0.214, 1.633], [2.239, 6.139, 1.472], [7.133, 5.785, 0.559], [2.672, 9.556, 3.625], [7.506, 3.663, 8.88], [3.609, 0.015, 1.035], [10.196, 5.02, 1.44], [1.28, 8.098, 7.668], [4.175, 7.091, 9.519], [8.774, 6.887, 5.165]]}}, "run_times": ["melt and quench on the learned potential PET-MAD-S 1.6, 6 runs (99 to 102 atoms): 7,022 to 9,393 s each on 4 vCPUs (AMD EPYC).", "r²SCAN+rVV10 relaxation in VASP, 6 runs (99 to 102 atoms): 268 to 1,523 s each on 16 vCPUs (AMD EPYC, Intel Xeon).", "r²SCAN response to a field in VASP, 4 runs (99 to 102 atoms): 900 to 1,843 s each on 16 vCPUs (AMD EPYC, Intel Xeon).", "r²SCAN+rVV10 force constants in VASP, 4 runs (99 to 102 atoms): 480 to 949 s each on 16 vCPUs (AMD EPYC, Intel Xeon).", "r²SCAN+rVV10 elastic constants in VASP, 5 runs (99 to 102 atoms): 573 to 1,002 s each on 16 vCPUs (AMD EPYC, Intel Xeon).", "HSE06 levels in VASP, 4 runs (99 to 102 atoms): 147 to 242 s each on 16 vCPUs (Intel Xeon).", "r²SCAN optical spectrum in VASP, 4 runs (99 to 102 atoms): 529 to 1,026 s each on 16 vCPUs (AMD EPYC, Intel Xeon).", "r²SCAN+rVV10 elastic constants in VASP, with no result: 1,615 s on 16 vCPUs (AMD EPYC).", "r²SCAN response to a field in VASP (again, by damped steps, as the Born charges had missed their sum rule) (99 atoms): 1,563 s on 16 vCPUs (Intel Xeon)."]}